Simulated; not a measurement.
{"formula": "CsCeCdSe3", "space_group": "Cmcm", "property": "relaxed structure and ground state", "method": {"name": "PBE+D3", "program": "dft", "in_general": "The crystal is relaxed with density functional theory in a plane-wave PAW code, using PBE+D3, with spin. That is PBE, a GGA functional, with the D3(BJ) correction for dispersion forces. DFT starts from a learned potential's guess (PET-MAD or PET-OMat) where that lies near the starting structure, and from the starting structure too where the guess goes far. A few collinear magnetic orders are tried wherever a moment survives, and the relaxation keeps the starting symmetry unless such an order lowers it. All this is at 0 K, for perfectly ordered crystals, without zero-point energy, spin–orbit coupling or a Hubbard U."}, "notes": ["Ce's 4f electrons are in the valence. Functionals often place such levels poorly, and we haven't tested PBE+D3 on them."], "caution": "Some of these results are doubtful; see the notes after them.", "values": {"volume_Å3_per_atom": 32.58, "density_g_per_cm3": 5.29, "formation_energy_eV_per_atom": -1.311, "band_gap_eV": 0.23, "least_direct_gap_eV": 0.23, "magnetic_order": "ferromagnetic", "net_spin_moment_μB_per_formula_unit": 1.0, "largest_atomic_spin_moment_μB": 0.99}, "structure": {"cell": {"a": 4.377, "b": 15.76, "c": 11.337}, "sites": [["Cs", "4c", 0, 0.2561, 0.25], ["Ce", "4a", 0, 0, 0], ["Cd", "4c", 0, 0.539, 0.25], ["Se", "4c", 0, 0.9373, 0.25], ["Se", "8f", 0, 0.3763, 0.5513]], "relaxed_in": "PBE+D3", "starting_structure": "a measured one from the Crystallography Open Database", "before_relaxation": {"space_group": "Cmcm", "cell": {"a": 4.388, "b": 15.758, "c": 11.424}, "sites": [["Cs", "4c", 0, 0.2578, 0.25], ["Ce", "4a", 0, 0, 0], ["Cd", "4c", 0, 0.5401, 0.25], ["Se", "4c", 0, 0.9396, 0.25], ["Se", "8f", 0, 0.3764, 0.5535]]}}, "measured": ["Measured at 153 K: a = 4.388 Å, b = 15.758 Å and c = 11.424 Å (Mitchell et al., Inorganic Chemistry, 2003; COD 4313789). The relaxed volume is 1.0% smaller. In the measured cell, the relaxed fractional coordinates put every atom within 0.04 Å of its measured place."], "notes_on_the_results": {"notes": ["Relaxed CsCeCdSe₃: space group Cmcm, 12 atoms in the primitive cell, 32.58 Å³ per atom, 5.29 g/cm³", "Neighbours: Cs has 8 Se (2 at 3.60, 4 at 3.77 and 2 at 3.91 Å). Ce has 6 Se (4 at 2.99 and 2 at 3.00 Å) [CeSe₆ octahedron, angles 86 to 94°]. Cd has 4 Se (2 at 2.62 and 2 at 2.71 Å) [CdSe₄ tetrahedron, angles 108 to 119°]. Se1 has 2 Cd at 2.71 Å (108° apart), 2 Ce at 3.00 Å and 2 Cs at 3.60 Å. Se2 has 1 Cd at 2.62 Å, 2 Ce at 2.99 Å and 3 Cs (2 at 3.77 and 1 at 3.91 Å). The shortest Ce–Cd distance is 3.63 Å.", "Formation energy: −1.311 eV per atom, from bcc Cs (space group Im-3m), fcc Ce (space group Fm-3m), hcp Cd (space group P6_3/mmc) and trigonal Se (space group P3_121).", "Magnetism: undecided, since the lowest states are too close to rank with confidence. One has opposed spins and no net moment, and the results here are for another, which is ferromagnetic, with a net moment of 1.00 μB per formula unit (μ₀M = 0.060 T). The pairs that Se bridges at over 140° are Ce–Se–Ce at 5.67 Å (142°). The moments within atomic spheres, whose radii are about 0.4 of each atom's shortest bond and so grow with it, are Ce 0.99 μB.", "This is the lowest state found from ten collinear starts. On the structure relaxed from parallel spins, rougher runs with fewer k-points give the states these energies in meV per Ce, by the share of Ce–Ce pairs that are opposed: parallel, 0; none at 4.38 Å, none at 5.67 Å and all at 8.18 Å, 0.0; none at 4.38 Å, half at 5.67 Å and none at 8.18 Å, 0.0; none at 4.38 Å, half at 5.67 Å and all at 8.18 Å, +0.1; none at 4.38 Å, all at 5.67 Å and all at 8.18 Å, +0.1. In the rougher runs, an opposed order at +0.2 meV per Ce has a gap in PBE+D3 that is 0.14 eV wider than parallel spins'. The list leaves out further states, from +0.1 up.", "Band gap (PBE+D3): 0.23 eV, direct, at the zone-boundary point k = (0.5, 0.5, 0). Both edges belong to the majority spin. Here k is in the reciprocal axes of the conventional cell."]}, "run_times": {"this_calculation": ["PBE+D3 single point, 11 runs: from 13 s (12 atoms, 48 k-points, light settings) to 4.7 min (24 atoms, 24 k-points, spin-polarised, light settings) on 4 vCPUs, summing to 23 min.", "PBE+D3 single point, 8 runs (spin-polarised): from 30 s (24 atoms, 24 k-points, light settings) to 3.4 min (12 atoms, 160 k-points) on 16 vCPUs (AMD EPYC), summing to 13 min.", "PBE+D3 relaxation (12 atoms, 81 k-points, spin-polarised, 7 steps): 47 s on 16 vCPUs (AMD EPYC).", "PBE+D3 single point with band energies, 2 runs (12 atoms, 108 k-points, spin-polarised): 27 s (bands at 17 k-points) and 48 s (bands at 83 k-points) on 16 vCPUs (AMD EPYC).", "s-dftd3, D3 dispersion energies at several volumes (12 atoms): 2 s on 4 vCPUs (Intel Xeon).", "Together these used 5.4 vCPU-hours."]}}